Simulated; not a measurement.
{"formula": "Na2Ti4O9", "space_group": "C2/m", "property": "dielectric response", "method": {"name": "r²SCAN perturbation theory, at 0 K", "program": "dft", "known_error": "In our tests against measurements, in r²SCAN, electronic permittivities under 5, in transition metals' compounds, were typically 10% off (4 crystals), and static ones from 20 to 40 were 16% off (20, mostly measured at room temperature)."}, "notes": ["The indices and the reflectance, at normal incidence, hold well below the gap and above the vibrations, and the polarisability is by Clausius and Mossotti's relation. A single permittivity is a mean over directions, and the single index and the reflectance follow from the mean electronic permittivity. The principal indices are listed lowest first, and the birefringence is their spread.", "Tensors have x along a and y in the plane of a and b, and a Born tensor is that of the atom at its site's listed position, with a row for each direction of the field. An element's sites are numbered in the structure's order.", "The listed frequencies are harmonic, at Γ and transverse, with each degenerate set given once, and a negative one is imaginary. Stability away from Γ wasn't calculated.", "The remaining notes are on the crystal's structure and ground state.", "In a wide-gap oxide of Ti, V, Nb, Ta, Mo or W, the gap in r²SCAN is typically 0 to 15% below the measured edge of absorption, by our tests."], "caution": "Some of these results are doubtful; see the notes after them.", "values": {"static_permittivity": 24.0, "electronic_permittivity": 4.19, "ionic_permittivity": 19.8, "refractive_index": 2.05, "principal_refractive_indices": [1.863, 2.116, 2.148], "birefringence": 0.285, "reflectance_below_the_gap": 0.118, "electronic_polarisability_Å3_per_formula_unit": 22.7, "static_permittivity_tensor": [[13.4, 0, -6.4], [0, 20.2, 0], [-6.4, 0, 38.5]], "electronic_permittivity_tensor": [[3.64, 0, -0.4], [0, 4.48, 0], [-0.4, 0, 4.45]], "born_charges_e": [{"site": "Na1", "mean": 1.25, "tensor": [[1.55, 0, 0.51], [0, 1.13, 0], [0.25, 0, 1.07]]}, {"site": "Na2", "mean": 1.29, "tensor": [[1.54, 0, -0.18], [0, 1.16, 0], [0.17, 0, 1.16]]}, {"site": "Ti1", "mean": 4.83, "tensor": [[3.65, 0, -0.28], [0, 5.56, 0], [-0.89, 0, 5.28]]}, {"site": "Ti2", "mean": 4.66, "tensor": [[3.29, 0, -1.05], [0, 5.5, 0], [-1.66, 0, 5.2]]}, {"site": "Ti3", "mean": 4.56, "tensor": [[3.29, 0, -1.12], [0, 5.4, 0], [-1.23, 0, 4.99]]}, {"site": "Ti4", "mean": 4.66, "tensor": [[3.73, 0, -0.72], [0, 5.0, 0], [0.42, 0, 5.25]]}, {"site": "O1", "mean": -2.51, "tensor": [[-1.89, 0, 0.3], [0, -4.29, 0], [0.45, 0, -1.33]]}, {"site": "O2", "mean": -2.55, "tensor": [[-1.43, 0, 0.12], [0, -4.57, 0], [0.35, 0, -1.65]]}, {"site": "O3", "mean": -2.58, "tensor": [[-1.33, 0, 0.14], [0, -4.66, 0], [0.29, 0, -1.75]]}, {"site": "O4", "mean": -2.63, "tensor": [[-1.23, 0, 0.15], [0, -4.63, 0], [0.1, 0, -2.02]]}, {"site": "O5", "mean": -2.37, "tensor": [[-1.01, 0, -0.48], [0, -1.08, 0], [-1.44, 0, -5.01]]}, {"site": "O6", "mean": -2.31, "tensor": [[-1.94, 0, 0.71], [0, -1.16, 0], [1.06, 0, -3.84]]}, {"site": "O7", "mean": -2.33, "tensor": [[-2.33, 0, 0.74], [0, -1.2, 0], [1.27, 0, -3.46]]}, {"site": "O8", "mean": -2.11, "tensor": [[-2.56, 0, 0.76], [0, -1.16, 0], [1.08, 0, -2.61]]}, {"site": "O9", "mean": -1.87, "tensor": [[-3.34, 0, 0.4], [0, -1.01, 0], [-0.23, 0, -1.27]]}], "infrared_active_frequencies_cm-1": [55, 78, 99, 104, 112, 122, 139, 160, 164, 194, 200, 203, 230, 235, 242, 245, 255, 270, 279, 284, 291, 306, 309, 321, 343, 376, 397, 439, 473, 477, 496, 524, 534, 567, 594, 597, 648, 658, 737, 805, 851, 942], "permittivity_that_each_adds": [5.43, 0.8, 0.01, 0.2, 0.36, 1.03, 0.19, 0.02, 1.0, 0.1, 0.01, 1.71, 0.19, 0.01, 0.35, 0.03, 0.54, 0.17, 0.94, 0.81, 0.42, 0.13, 0.51, 0.56, 0.21, 0.31, 0.08, 0.19, 0.0, 2.25, 0.06, 0.23, 0.06, 0.07, 0.19, 0.01, 0.27, 0.0, 0.17, 0.05, 0.13, 0.04], "other_optical_frequencies_cm-1": [-21, 83, 102, 107, 118, 119, 127, 142, 149, 151, 181, 190, 194, 199, 209, 212, 247, 252, 257, 260, 277, 291, 292, 307, 314, 331, 338, 351, 365, 389, 440, 453, 490, 497, 499, 544, 557, 600, 635, 653, 679, 753, 825, 867, 906], "highest_polar_longitudinal_frequency_cm-1": 976}, "structure": {"cell": {"a": 17.257, "b": 3.709, "c": 12.065, "beta": 107.21}, "sites": [["Na", "4i", 0.0201, 0, 0.3551], ["Na", "4i", 0.0794, 0, 0.1096], ["Ti", "4i", 0.2546, 0, 0.8347], ["Ti", "4i", 0.3012, 0, 0.6048], ["Ti", "4i", 0.3472, 0, 0.3776], ["Ti", "4i", 0.3896, 0, 0.1371], ["O", "4i", 0.1428, 0, 0.8541], ["O", "4i", 0.186, 0, 0.6381], ["O", "4i", 0.2293, 0, 0.4221], ["O", "4i", 0.2705, 0, 0.2033], ["O", "4i", 0.3244, 0, 0.9729], ["O", "4i", 0.3427, 0, 0.7588], ["O", "4i", 0.3886, 0, 0.5429], ["O", "4i", 0.4307, 0, 0.3218], ["O", "4i", 0.4843, 0, 0.1215]], "relaxed_in": "r²SCAN", "starting_structure": "a calculated one from the Materials Cloud three-dimensional crystals database, as copied in the data set Massive Atomic Diversity"}, "ground_state": {"method": "r²SCAN", "program": "dft", "energy_above_hull_meV_per_atom": 28, "magnetic_order": "none"}, "notes_on_the_results": {"notes": ["Of the 19.8 that the ions add to the mean permittivity, 5.43 comes from the vibration at 55 cm⁻¹ (kinetic energy 85% Na and 11% O), 2.25 from that at 477 cm⁻¹ (83% O and 17% Ti) and 1.71 from that at 203 cm⁻¹ (53% O and 41% Ti).", "The lowest optical vibration's kinetic energy is 59% Na, 28% O and 13% Ti, and the highest one's 81% O and 19% Ti.", "The lowest frequency is too near zero to tell whether the crystal would distort, since for such a vibration a real one under 27 cm⁻¹ can't be told from an imaginary one.", "By site, the lowest vibration's kinetic energy is 59% Na2, 25% O9 and 10% Ti4.", "The structure's symmetry forbids piezoelectricity."]}, "run_times": {"this_property": ["r²SCAN DFPT Γ-point phonons, permittivity and Born charges with their ground state (30 atoms, 36 k-points, further k-points of its own for the field's response): 82 s on 16 vCPUs (Intel Xeon).", "r²SCAN DFPT Γ-point phonons with their ground state (30 atoms, 120 k-points): 4.9 min on 16 vCPUs (Intel Xeon).", "Together these used 1.7 vCPU-hours."]}}